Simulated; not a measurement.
{"formula": "CaMoON2", "space_group": "P1", "property": "spin–orbit splittings at the band edges", "method": {"name": "r²SCAN with spin–orbit coupling", "program": "dft", "known_error": "In our tests on 11 semiconductors with no atom heavier than tellurium, r²SCAN's split-off energies were typically 5% under the measured ones (in Carrier and Wei, arXiv:cond-mat/0403409), while its gaps are usually too narrow, and its spin splittings have had only one test against measurement (Sakano et al., arXiv:1205.3005)."}, "notes": ["The bands, and so the gap, were made self-consistent with spin–orbit coupling, with no atom moved.", "The remaining notes are on the crystal's structure and ground state.", "The gap in r²SCAN is typically 20 to 30% too narrow, by our tests."], "values": {"r²SCAN_gap_without_the_coupling_eV": 1.14, "r²SCAN_gap_with_the_coupling_eV": 1.13, "valence_top_at": "Γ", "conduction_bottom_at": "Γ", "valence_spin_splitting_meV": 0, "valence_spin_splitting_coefficient_α_eV_Å": "under 0.05", "conduction_spin_splitting_meV": 2, "conduction_spin_splitting_coefficient_α_eV_Å": 0.09}, "structure": {"cell": {"a": 5.52, "b": 5.571, "c": 9.635, "alpha": 75.06, "beta": 73.56, "gamma": 60.94}, "sites": [["Ca", "1a", 0, 0, 0], ["Ca", "1a", 0.2271, 0.3067, 0.2477], ["Ca", "1a", 0.4859, 0.5404, 0.4799], ["Ca", "1a", 0.7353, 0.7788, 0.7497], ["Mo", "1a", 0.1126, 0.1623, 0.6151], ["Mo", "1a", 0.4022, 0.3818, 0.857], ["Mo", "1a", 0.6352, 0.6327, 0.1074], ["Mo", "1a", 0.8485, 0.9261, 0.3713], ["O", "1a", 0.2643, 0.6912, 0.2834], ["O", "1a", 0.2798, 0.1451, 0.8042], ["O", "1a", 0.483, 0.0238, 0.0675], ["O", "1a", 0.7793, 0.6773, 0.2918], ["N", "1a", 0.0041, 0.5163, 0.5531], ["N", "1a", 0.0167, 0.0548, 0.4848], ["N", "1a", 0.2991, 0.6751, 0.7273], ["N", "1a", 0.4754, 0.5593, 0.9933], ["N", "1a", 0.5246, 0.0331, 0.5101], ["N", "1a", 0.7684, 0.2188, 0.2304], ["N", "1a", 0.7817, 0.1756, 0.7825], ["N", "1a", 0.9821, 0.5384, 1.0008]], "relaxed_in": "r²SCAN", "starting_structure": "a calculated one from the Open Quantum Materials Database"}, "ground_state": {"method": "r²SCAN", "program": "dft", "energy_above_hull_meV_per_atom": 88, "magnetic_order": "none"}, "notes_on_the_results": {"notes": ["Without the coupling, neither edge is a threefold level that lies clear of the other bands, so no split-off energy is given.", "Spins at the valence edge: the band's two branches lie within 1 meV of each other. Near Γ they have no splitting that is linear in k, or one with a coefficient under 0.05 eV Å. The fit gives about 0.019, which is too small to be resolved here.", "Spins at the conduction edge: the band's two branches lie 1.7 meV apart. The edge lies 0.065 Å⁻¹ from Γ, where time reversal makes them meet, and under 1 meV lower than the band there. Near Γ they part by 2αk, with a linear coefficient α of 0.09 eV Å roughly along [1 0 0] and next to nothing across it. The edge was found in a direction in which α is under 0.05 eV Å. The spins keep mostly to one axis, roughly along [0 3 −1]. Their component along it makes up 92% of their squared length, with each direction of k weighted by its splitting squared. Rashba's pattern makes up 38% of the spins' squared length, with the same weights."]}, "run_times": {"this_property": ["r²SCAN+SOC single point with band energies (20 atoms, 32 k-points, with a search for the band edges over many further k-points): 74 s on 16 vCPUs (AMD EPYC)."]}}